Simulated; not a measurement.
{"material": "amorphous SiO₂/largely crystalline HfO₂ with an oxide layer of 75% Ti and 25% Ho", "family": "dipole layers between amorphous silica and largely crystalline hafnia", "design": {"dopant": "Ho", "codopant": "Ti", "share": 75}, "added_cations_1e14_per_cm2": {"Ho": 1.81, "Ti": 5.44}, "method": "Learned potentials made this structure. NEP89 quenched the two films, and PET-MAD relaxed them, and then, with every mass set to 25 u, melted the middle of the stack at 5000 K, held it at 3200 K for 4.5 ps, cooled it to 1400 K in 9 ps and then to 100 K, and relaxed it. r²SCAN in our DFT code at 500 eV (PAW, Γ point, dipole correction) then relaxed it for up to 12 steps, towards 0.12 eV/Å. Atoms tagged 0 stayed where the potentials put them, and those tagged 2 moved as one body. The undoped stacks' and crystalline oxides' values were calculated beforehand in our DFT code, with the same PAW files. A threshold shift is the vacuum step of a blank, which is the same stack with a layer of HfO₂, less this stack's. The learned potential is poor for open 4f shells, so it melted Y in place of Ho, and only the DFT relaxation tells the two apart. There Ho is trivalent, with its 4f electrons held in the core, so their levels are left out of the gap.", "check_against_measurements": "This method missed its check: for six elements, differences between mean shifts were 0.32 V off, where 0.25 was allowed and predicting no change gives 0.44. That supports a large change's direction, and not its size. The other quantities are unchecked. No measured shift was compared for Ho. Measured with Ti alone, in other stacks: about +0.25 V for 1 nm of its oxide (Maeng et al., Applied Physics Letters 96, 082905, 2010).", "limits": "There is no silicon channel, gate metal or fixed charge, and the layer was put at the interface by hand. The potentials have no explicit long-range electrostatics. PET-MAD's energies favour large dipoles more than r²SCAN's do, so it probably exaggerates differences between layers. The slab's free faces can set its gap. The melt's height is fixed by an assumed volume for each oxide, which the added thickness mostly repeats.", "note": "This is one small glass. Its step scatters from glass to glass by 0.6 to 1.2 V, depending on the layer, so only the mean of many is a prediction. A state's shares are as our DFT code divides it among the atoms, and another division would give other shares.", "caution": "Some of these results are doubtful; see the notes after them.", "zero_of_the_shifts": "The blank only adds HfO₂ to HfO₂, which should shift nothing, yet its vacuum step lies 0.26 ± 0.05 V from that of the stack with no layer, for an unknown cause. So the zero of these shifts is unsure by about that much, and those from the blank were mostly more negative than the measured ones. This layer's mean shift is negative from the blank and positive from the stack with no layer, so the calculation doesn't show which way it moves a threshold.", "threshold_shift_of_all_cells_V": {"mean": -0.212, "standard_error": 0.063, "cells": 127, "mean_from_the_stack_with_no_layer": 0.057}, "r2SCAN": {"vacuum_step_hafnia_less_silica_eV": -0.835, "slab_gap_eV": 2.624, "highest_filled_state_shares": {"O": 0.95, "Si": 0.0, "Hf": 0.05, "Ti": 0.0, "Ho": 0.0}, "lowest_empty_state_shares": {"O": 0.19, "Si": 0.02, "Hf": 0.0, "Ti": 0.78, "Ho": 0.0}, "threshold_shift_V": 0.087, "largest_force_left_eV_per_angstrom": 0.053, "dopants": {"Ho": {"effective_coordination_number": 4.97, "oxygen_bond_angstrom": 2.209, "share_of_its_oxygens_on_Si": 0.5, "share_of_its_oxygens_on_Hf": 0.25}, "Ti": {"effective_coordination_number": 4.11, "oxygen_bond_angstrom": 1.86, "share_of_its_oxygens_on_Si": 0.39, "share_of_its_oxygens_on_Hf": 0.52}}, "Si_O_Si_bridges": 40, "oxygens_on_one_Si": 16, "O_O_bonds": 0}, "structure_from_the_learned_potentials": {"cell_angstrom": [10.5, 10.5, 28.0], "elements": "O Si Si O Si Si O O O O O O O O Si Si O Si O O Si O Si O O O O O O O O O Si Si Si Si O Si O O O O O O O O O Si Si Si O O Si O Si Si Si O O Si O Si O O O O O O O O Si O O O O Hf O Hf Hf O O Hf O O Hf O O O O O O O O O Hf O O O O Hf Hf O Hf Hf Hf O O Hf O Hf O O Hf Hf Hf O Hf O Hf Hf O Hf O O O O O O O O O O O O Hf O O Hf O O Hf Hf O O O Ti O Ti Ho O O Ti O Ti O Ho O O O O O Ti O O O O Ti", "tags": "00111101010010011110101010000111100000111001111110000100010111100000100121211221211121122222111212121221122221222221121211111112212111122221121211111111111111111111111", "positions_angstrom": [[3.792, 8.636, 7.408], [7.759, 6.128, 5.675], [9.703, 1.055, 9.142], [5.199, 0.303, 14.036], [10.456, 8.755, 8.65], [3.828, 9.95, 14.016], [2.529, 9.743, 5.479], [3.952, 5.441, 9.607], [0.84, 8.974, 7.282], [9.687, 7.332, 8.779], [9.82, 1.981, 7.811], [0.315, 0.647, 5.791], [0.959, 8.911, 9.93], [5.934, 2.507, 5.385], [5.158, 8.145, 8.149], [7.681, 0.841, 11.38], [0.96, 7.902, 14.719], [3.133, 1.294, 8.83], [3.902, 8.489, 14.787], [5.305, 6.587, 7.767], [1.053, 4.862, 12.794], [7.894, 6.068, 7.286], [4.929, 5.321, 10.919], [7.062, 10.428, 5.339], [8.59, 1.598, 10.2], [6.581, 5.103, 5.227], [7.075, 1.338, 7.537], [5.059, 8.904, 5.102], [7.426, 7.683, 5.266], [4.952, 8.458, 9.714], [6.142, 8.808, 12.084], [6.251, 0.534, 10.215], [7.459, 4.17, 10.149], [0.003, 4.905, 5.814], [1.467, 10.311, 6.564], [2.9, 5.617, 5.608], [6.392, 8.9, 7.407], [5.436, 4.038, 5.692], [4.399, 3.925, 11.546], [6.384, 5.368, 10.219], [0.056, 6.119, 12.4], [0.161, 3.307, 5.661], [8.515, 2.015, 5.488], [6.552, 2.987, 9.484], [3.02, 0.119, 10.037], [10.378, 3.798, 13.342], [2.946, 2.705, 9.617], [1.448, 10.309, 10.634], [6.121, 1.565, 8.827], [7.073, 1.446, 5.918], [10.377, 5.223, 7.413], [4.625, 1.343, 8.116], [3.629, 8.592, 5.772], [8.744, 4.778, 9.369], [6.535, 8.962, 5.768], [9.963, 1.967, 6.191], [4.356, 5.309, 8.032], [1.784, 4.381, 11.432], [9.2, 5.596, 5.093], [2.938, 3.228, 11.197], [6.975, 1.709, 12.529], [6.351, 7.326, 12.71], [9.401, 10.005, 8.705], [1.372, 5.433, 5.14], [4.016, 4.548, 5.021], [2.956, 5.472, 7.234], [5.168, 4.098, 7.308], [2.117, 0.875, 7.638], [0.622, 1.045, 9.944], [3.246, 7.139, 5.2], [9.157, 5.873, 8.266], [8.031, 4.036, 11.667], [4.277, 7.239, 22.979], [0.942, 3.451, 19.044], [0.779, 10.053, 22.934], [6.12, 9.684, 18.75], [4.251, 9.11, 19.304], [0.779, 3.433, 21.444], [4.279, 8.685, 21.457], [4.464, 3.462, 14.629], [6.031, 4.848, 20.962], [2.533, 5.107, 18.631], [8.16, 6.044, 18.946], [2.944, 3.513, 17.062], [4.278, 3.432, 21.446], [2.107, 5.087, 13.996], [10.077, 0.162, 14.639], [6.031, 10.098, 20.972], [0.778, 4.799, 22.919], [7.776, 10.052, 22.933], [7.781, 4.8, 22.919], [2.529, 4.847, 20.963], [7.838, 3.445, 19.224], [7.789, 8.718, 19.339], [2.356, 9.679, 18.664], [7.776, 1.995, 22.975], [8.526, 5.349, 14.405], [7.776, 7.24, 22.978], [0.868, 2.736, 15.543], [6.028, 6.095, 22.549], [9.593, 7.568, 18.98], [4.276, 1.993, 22.977], [0.779, 8.687, 21.459], [9.545, 3.707, 15.368], [5.944, 2.083, 14.339], [2.529, 2.318, 21.162], [9.529, 7.572, 21.168], [7.778, 8.686, 21.458], [9.527, 10.099, 20.977], [6.137, 5.279, 18.757], [6.028, 7.572, 21.166], [2.528, 10.099, 20.975], [9.528, 6.094, 22.549], [9.527, 0.851, 22.558], [2.528, 6.094, 22.549], [1.983, 5.76, 16.718], [9.558, 4.486, 18.711], [0.778, 1.995, 22.974], [7.476, 2.142, 17.394], [6.028, 0.848, 22.556], [6.602, 6.517, 16.861], [8.315, 6.835, 15.87], [2.471, 8.483, 17.144], [2.866, 1.099, 18.145], [0.528, 0.183, 17.355], [7.818, 2.712, 15.313], [8.207, 0.27, 17.018], [9.527, 2.32, 21.164], [4.282, 10.051, 22.931], [0.728, 8.749, 19.39], [4.279, 4.798, 22.919], [6.028, 3.789, 17.478], [0.475, 6.03, 18.972], [8.678, 8.547, 14.909], [4.501, 2.337, 17.827], [9.529, 4.847, 20.962], [6.026, 2.319, 21.163], [7.777, 3.434, 21.445], [2.529, 7.573, 21.167], [4.177, 3.589, 19.353], [1.124, 2.09, 17.422], [2.528, 0.85, 22.557], [6.076, 1.17, 18.656], [0.778, 7.239, 22.978], [4.119, 6.162, 15.613], [8.864, 5.347, 12.613], [2.653, 2.057, 12.213], [9.564, 9.893, 16.222], [9.91, 8.95, 13.161], [5.707, 1.644, 16.28], [9.412, 5.217, 16.714], [3.239, 4.591, 15.392], [7.85, 6.836, 12.262], [4.927, 9.644, 11.087], [9.545, 2.769, 17.353], [1.219, 1.413, 13.684], [1.039, 10.209, 12.175], [4.295, 6.059, 18.663], [2.657, 0.301, 14.674], [6.424, 7.328, 14.347], [9.494, 8.068, 17.099], [5.319, 7.605, 15.836], [5.688, 8.988, 16.925], [8.528, 10.091, 11.867], [3.677, 9.573, 12.38], [5.111, 6.406, 12.129], [2.283, 7.415, 15.714]]}, "structure_after_r2SCAN": {"cell_angstrom": [10.5, 10.5, 28.0], "elements": "O Si Si O Si Si O O O O O O O O Si Si O Si O O Si O Si O O O O O O O O O Si Si Si Si O Si O O O O O O O O O Si Si Si O O Si O Si Si Si O O Si O Si O O O O O O O O Si O O O O Hf O Hf Hf O O Hf O O Hf O O O O O O O O O Hf O O O O Hf Hf O Hf Hf Hf O O Hf O Hf O O Hf Hf Hf O Hf O Hf Hf O Hf O O O O O O O O O O O O Hf O O Hf O O Hf Hf O O O Ti O Ti Ho O O Ti O Ti O Ho O O O O O Ti O O O O Ti", "tags": "00111101010010011110101010000111100000111001111110000100010111100000100121211221211121122222111212121221122221222221121211111112212111122221121211111111111111111111111", "positions_angstrom": [[3.792, 8.636, 7.408], [7.759, 6.128, 5.675], [9.721, 1.017, 9.106], [4.97, 0.224, 13.412], [10.448, 8.73, 8.624], [3.709, 9.737, 13.759], [2.529, 9.743, 5.479], [3.905, 5.436, 9.588], [0.84, 8.974, 7.282], [9.669, 7.324, 8.783], [9.82, 1.981, 7.811], [0.315, 0.647, 5.791], [0.99, 8.844, 9.865], [5.934, 2.507, 5.385], [5.158, 8.145, 8.149], [7.709, 0.678, 11.233], [0.957, 7.786, 14.447], [3.143, 1.276, 8.806], [3.926, 8.305, 14.538], [5.305, 6.587, 7.767], [1.018, 4.861, 12.571], [7.894, 6.068, 7.286], [4.902, 5.256, 10.861], [7.062, 10.428, 5.339], [8.606, 1.558, 10.144], [6.581, 5.103, 5.227], [7.075, 1.338, 7.537], [5.059, 8.904, 5.102], [7.426, 7.683, 5.266], [4.982, 8.469, 9.707], [6.113, 8.726, 12.087], [6.276, 0.459, 10.139], [7.416, 4.127, 10.074], [0.003, 4.905, 5.814], [1.467, 10.311, 6.564], [2.9, 5.617, 5.608], [6.392, 8.9, 7.407], [5.436, 4.038, 5.692], [4.376, 3.844, 11.465], [6.336, 5.316, 10.118], [0.027, 6.125, 12.196], [0.161, 3.307, 5.661], [8.515, 2.015, 5.488], [6.523, 2.942, 9.441], [3.043, 0.103, 10.004], [10.355, 3.778, 13.08], [2.923, 2.702, 9.522], [1.481, 10.239, 10.556], [6.116, 1.512, 8.814], [7.073, 1.446, 5.918], [10.377, 5.223, 7.413], [4.625, 1.343, 8.116], [3.629, 8.592, 5.772], [8.735, 4.783, 9.379], [6.535, 8.962, 5.768], [9.963, 1.967, 6.191], [4.356, 5.309, 8.032], [1.766, 4.378, 11.228], [9.2, 5.596, 5.093], [2.897, 3.2, 11.09], [7.069, 1.528, 12.419], [6.364, 7.225, 12.603], [9.4, 9.979, 8.657], [1.372, 5.433, 5.14], [4.016, 4.548, 5.021], [2.956, 5.472, 7.234], [5.168, 4.098, 7.308], [2.117, 0.875, 7.638], [0.64, 0.982, 9.898], [3.246, 7.139, 5.2], [9.157, 5.873, 8.266], [7.92, 3.931, 11.598], [4.284, 6.928, 22.616], [0.917, 3.147, 18.739], [0.786, 9.742, 22.571], [6.148, 9.469, 18.446], [4.274, 8.844, 18.95], [0.786, 3.122, 21.081], [4.286, 8.374, 21.094], [4.384, 3.252, 14.402], [6.038, 4.537, 20.6], [2.523, 4.816, 18.338], [8.165, 5.77, 18.638], [2.884, 3.271, 16.78], [4.285, 3.122, 21.083], [2.069, 5.09, 13.764], [10.013, -0.02, 14.346], [6.038, 9.787, 20.61], [0.785, 4.488, 22.556], [7.783, 9.742, 22.571], [7.788, 4.489, 22.556], [2.536, 4.536, 20.6], [7.793, 3.186, 18.86], [7.797, 8.444, 18.984], [2.389, 9.413, 18.336], [7.783, 1.684, 22.612], [8.449, 5.187, 14.156], [7.783, 6.929, 22.615], [0.848, 2.596, 15.249], [6.034, 5.784, 22.186], [9.602, 7.305, 18.644], [4.283, 1.682, 22.614], [0.786, 8.376, 21.096], [9.489, 3.535, 15.072], [5.869, 1.914, 14.05], [2.536, 2.007, 20.799], [9.536, 7.261, 20.805], [7.785, 8.375, 21.095], [9.534, 9.788, 20.615], [6.14, 4.968, 18.415], [6.034, 7.261, 20.803], [2.535, 9.788, 20.612], [9.534, 5.783, 22.186], [9.534, 0.54, 22.195], [2.535, 5.784, 22.186], [1.956, 5.518, 16.417], [9.544, 4.228, 18.393], [0.785, 1.684, 22.611], [7.46, 1.896, 17.046], [6.035, 0.537, 22.193], [6.545, 6.274, 16.647], [8.241, 6.656, 15.609], [2.552, 8.192, 16.834], [2.848, 0.829, 17.784], [0.497, -0.059, 17.022], [7.759, 2.553, 15.025], [8.179, 0.019, 16.724], [9.534, 2.009, 20.801], [4.289, 9.74, 22.568], [0.758, 8.454, 19.023], [4.286, 4.488, 22.557], [5.992, 3.504, 17.093], [0.47, 5.737, 18.645], [8.683, 8.327, 14.589], [4.473, 2.066, 17.435], [9.536, 4.536, 20.599], [6.033, 2.009, 20.8], [7.784, 3.123, 21.082], [2.536, 7.262, 20.804], [4.193, 3.269, 18.998], [1.097, 1.839, 17.105], [2.535, 0.539, 22.194], [6.042, 0.943, 18.304], [0.785, 6.928, 22.615], [4.087, 5.924, 15.322], [8.845, 5.266, 12.403], [2.562, 2.023, 12.084], [9.546, 9.662, 15.904], [9.918, 8.725, 12.875], [5.68, 1.286, 15.893], [9.368, 5.015, 16.415], [3.145, 4.391, 15.144], [7.847, 6.776, 12.08], [4.878, 9.587, 11.134], [9.524, 2.538, 17.016], [1.179, 1.24, 13.508], [1.03, 10.088, 12.073], [4.279, 5.747, 18.334], [2.597, 0.098, 14.502], [6.45, 7.113, 14.231], [9.474, 7.843, 16.78], [5.258, 7.368, 15.666], [5.709, 8.796, 16.62], [8.553, 9.894, 11.613], [3.472, 9.204, 12.177], [5.105, 6.318, 12.071], [2.269, 7.169, 15.392]]}, "notes_on_the_results": {"known_limit": "Where our DFT code holds a lanthanide's 4f shell in the core, it uses pslibrary's PAW files with an added f projector. That projector was set by agreement with VASP, so a repeat in VASP isn't wholly independent. "}, "run_times": ["melt and quench of 2 cells with the learned potential PET-MAD, 64 runs (167 atoms): 1,998 to 6,622 s each on 4 vCPUs (AMD EPYC, Intel Xeon).", "r²SCAN relaxation in our DFT code, 128 runs (167 atoms): 124 to 1,223 s each on 16 vCPUs (AMD EPYC, Intel Xeon).", "HSE06 single point in our DFT code, 4 runs (167 atoms): 518 to 1,206 s each on 16 vCPUs (AMD EPYC, Intel Xeon)."]}